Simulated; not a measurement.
{"formula": "SrPd2Al9", "space_group": "I4_1/amd", "property": "surface energy and work function", "of": {"face": "(1 0 0)", "termination": "half a plane of SrPdAl, with 2 Al at 1.33 Å beneath it as cut"}, "method": {"name": "r²SCAN on a slab", "program": "dft", "known_error": "In our r²SCAN tests, work functions were 0.2 eV too low on average and up to 0.7 (37 faces of 16 crystals), and five elements' mean surface energies within 21% of measurement; compounds' are untested."}, "notes": ["The surface stress is rough: in our test on one face of a metal, it went from 0.8 to 1.9 N/m with the mesh and the thickness.", "The cut leaves half of one plane on each side, and a face that ends in a whole plane can have very different values.", "The cut breaks 20.7 Sr–Al (3.38 to 3.50 Å), 15.5 Al–Al (2.65 to 2.89 Å), 15.5 Pd–Al (2.62 to 2.84 Å) and 5.2 Sr–Pd (3.81 Å) bonds per nm², for the two new faces together.", "The slab is bare and stoichiometric. A learned potential (PET-OMat) chose its cut and starting positions, from which r²SCAN relaxed it. A reconstruction may have been missed, and no other thickness was tried."], "values": {"surface_energy_J_per_m2": 0.95, "work_function_eV": 3.57, "tensile_surface_stress_averaged_over_directions_N_per_m": 2.5, "outer_atoms_move_out_from_slab_middle_A": {"Sr": 0.04, "Pd": -0.21, "Al": -0.1}}, "structure": {"origin_choice": 2, "cell": {"a": 10.784, "c": 7.174}, "sites": [["Sr", "4a", 0, 0.75, 0.125], ["Pd", "8d", 0, 0, 0.5], ["Al", "4b", 0, 0.25, 0.375], ["Al", "32i", 0.1228, 0.0478, 0.1847]], "relaxed_in": "r²SCAN", "starting_structure": "a calculated one from the Alexandria database", "slab": {"atoms": 48, "thickness_A": 10.8, "surface_cell": {"a": 7.17, "b": 10.78, "gamma": 90.0}}}, "ground_state": {"method": "r²SCAN", "program": "dft", "energy_above_hull_meV_per_atom": 22, "magnetic_order": "none"}, "notes_on_the_results": {"notes": ["Another cut of this face gives 0.92 J/m², as the mean of its two sides."]}, "run_times": {"this_property": ["The learned potential PET-OMat, first guess at the structure, which DFT may not use (24 atoms): 7 s on 4 vCPUs (Intel Xeon).", "The learned potential PET-OMat, screening and relaxations of candidate slabs, 5 runs: from 63 s (at most 112 atoms, 1 face) to 4.2 min (at most 112 atoms, 10 faces) on 16 vCPUs (Intel Xeon), summing to 11 min.", "r²SCAN relaxation in a fixed cell, 7 runs (cell with vacuum): from 47 s (48 atoms, 25 k-points, 6 steps) to 4.1 min (96 atoms, 15 k-points, 5 steps) on 16 vCPUs, summing to 14 min.", "r²SCAN single point, 12 runs: from 21 s (24 atoms, 539 k-points) to 4.0 min (96 atoms, 28 k-points, cell with vacuum) on 16 vCPUs, summing to 21 min.", "Together these used 12 vCPU-hours.", "These runs were for 7 cuts of its faces together."]}}